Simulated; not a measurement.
{"material": "amorphous SiO₂/largely crystalline HfO₂ with an oxide layer of 75% Tb and 25% Ca", "family": "dipole layers between amorphous silica and largely crystalline hafnia", "design": {"dopant": "Tb", "codopant": "Ca", "share": 25}, "added_cations_1e14_per_cm2": {"Ca": 1.81, "Tb": 5.44}, "method": "Learned potentials made this structure. NEP89 quenched the two films, and PET-MAD relaxed them, and then, with every mass set to 25 u, melted the middle of the stack at 5000 K, held it at 3200 K for 4.5 ps, cooled it to 1400 K in 9 ps and then to 100 K, and relaxed it. r²SCAN in our DFT code at 500 eV (PAW, Γ point, dipole correction) then relaxed it for up to 12 steps, towards 0.12 eV/Å. Atoms tagged 0 stayed where the potentials put them, and those tagged 2 moved as one body. The undoped stacks' and crystalline oxides' values were calculated beforehand in our DFT code, with the same PAW files. A threshold shift is the vacuum step of a blank, which is the same stack with a layer of HfO₂, less this stack's. The learned potential is poor for open 4f shells, so it melted Y in place of Tb, and only the DFT relaxation tells the two apart. There Tb is trivalent, with its 4f electrons held in the core, so their levels are left out of the gap.", "check_against_measurements": "This method missed its check: for six elements, differences between mean shifts were 0.32 V off, where 0.25 was allowed and predicting no change gives 0.44. That supports a large change's direction, and not its size. The other quantities are unchecked. No measured shift was compared for Ca. No measured shift was compared for Tb.", "limits": "There is no silicon channel, gate metal or fixed charge, and the layer was put at the interface by hand. The potentials have no explicit long-range electrostatics. PET-MAD's energies favour large dipoles more than r²SCAN's do, so it probably exaggerates differences between layers. The slab's free faces can set its gap. The melt's height is fixed by an assumed volume for each oxide, which the added thickness mostly repeats.", "note": "This is one small glass. Its step scatters from glass to glass by 0.6 to 1.2 V, depending on the layer, so only the mean of many is a prediction. A state's shares are as our DFT code divides it among the atoms, and another division would give other shares.", "caution": "Some of these results are doubtful; see the notes after them.", "zero_of_the_shifts": "The blank only adds HfO₂ to HfO₂, which should shift nothing, yet its vacuum step lies 0.26 ± 0.05 V from that of the stack with no layer, for an unknown cause. So the zero of these shifts is unsure by about that much, and those from the blank were mostly more negative than the measured ones.", "threshold_shift_of_all_cells_V": {"mean": -0.544, "standard_error": 0.074, "cells": 127, "mean_from_the_stack_with_no_layer": -0.282}, "r2SCAN": {"vacuum_step_hafnia_less_silica_eV": -0.41, "slab_gap_eV": 4.171, "highest_filled_state_shares": {"O": 0.96, "Si": 0.0, "Hf": 0.04, "Tb": 0.0, "Ca": 0.0}, "lowest_empty_state_shares": {"O": 0.66, "Si": 0.13, "Hf": 0.05, "Tb": 0.12, "Ca": 0.03}, "threshold_shift_V": -1.208, "largest_force_left_eV_per_angstrom": 0.105, "dopants": {"Ca": {"effective_coordination_number": 4.1, "oxygen_bond_angstrom": 2.32, "share_of_its_oxygens_on_Si": 0.89, "share_of_its_oxygens_on_Hf": 0.11}, "Tb": {"effective_coordination_number": 4.88, "oxygen_bond_angstrom": 2.263, "share_of_its_oxygens_on_Si": 0.5, "share_of_its_oxygens_on_Hf": 0.54}}, "Si_O_Si_bridges": 40, "oxygens_on_one_Si": 16, "O_O_bonds": 0}, "structure_from_the_learned_potentials": {"cell_angstrom": [10.5, 10.5, 29.0], "elements": "O O O O Si O Si O O O O O Si O O Si Si Si O Si Si O O O Si O Si O O Si O O O Si O O O O O Si Si O O Si O O O O O Si Si O O O O O O Si Si O Si O O O Si Si O O Si O O Si O O Hf Hf O O O O O O O O O Hf Hf O Hf O Hf Hf Hf Hf O O Hf O Hf O O O O O O O O Hf Hf O Hf Hf Hf O O O Hf O O O O O O Hf O Hf O O O O O O Hf Hf O O O Hf O O O O Hf Hf O O O Tb O Ca O Tb Tb O Tb O O Tb Ca Tb O O O", "tags": "1011000011011110101110010000111011011111000100010111010000001110010100101121121211222112121112222122121112122222112222212112111112122121111222121111111111111111111", "positions_angstrom": [[3.638, 8.342, 10.061], [8.443, 6.073, 7.746], [6.559, 5.382, 12.436], [7.043, 7.533, 10.921], [9.724, 2.888, 8.227], [2.887, 0.908, 7.932], [4.263, 3.494, 6.899], [10.034, 6.24, 5.736], [0.975, 9.03, 9.986], [6.539, 9.877, 14.411], [4.219, 4.968, 6.233], [9.89, 6.259, 10.335], [3.346, 1.887, 9.248], [5.012, 5.917, 10.32], [1.208, 4.827, 13.001], [7.697, 0.242, 5.757], [5.262, 10.249, 13.506], [8.454, 5.959, 6.113], [7.152, 1.866, 10.871], [2.529, 5.231, 13.85], [7.404, 5.582, 13.84], [3.634, 6.554, 8.094], [2.22, 6.694, 5.93], [9.23, 0.344, 11.627], [1.938, 1.7, 6.845], [7.77, 4.581, 5.522], [6.352, 8.117, 6.016], [4.83, 7.526, 5.872], [7.521, 5.104, 9.946], [6.045, 0.69, 10.584], [10.399, 5.431, 16.393], [3.028, 2.708, 6.143], [8.927, 8.855, 8.988], [8.903, 5.608, 9.248], [8.655, 2.882, 7.04], [9.307, 1.856, 9.395], [2.391, 7.312, 17.954], [1.996, 8.658, 12.204], [4.285, 8.949, 13.502], [8.798, 1.753, 10.955], [7.491, 9.409, 8.4], [9.236, 10.458, 5.313], [0.541, 7.594, 7.831], [2.143, 8.112, 10.692], [6.641, 9.567, 5.284], [3.904, 3.24, 8.492], [10.012, 4.357, 8.862], [6.688, 10.052, 9.636], [6.643, 8.289, 7.599], [3.824, 6.74, 9.67], [6.569, 6.034, 10.945], [3.196, 6.608, 13.312], [7.672, 0.173, 7.391], [2.073, 4.343, 17.754], [0.144, 10.117, 7.598], [0.609, 8.67, 5.43], [5.844, 3.1, 6.728], [0.024, 8.908, 8.679], [0.727, 7.261, 6.23], [7.322, 1.73, 5.205], [1.246, 4.534, 16.37], [6.451, 5.161, 15.12], [2.272, 6.456, 10.406], [1.306, 0.767, 5.673], [0.179, 10.134, 5.968], [2.876, 8.191, 13.563], [0.671, 2.4, 7.646], [1.163, 3.148, 15.563], [3.73, 6.478, 6.497], [7.495, 7.1, 5.47], [4.63, 1.212, 10.021], [7.357, 3.101, 6.111], [4.965, 5.459, 20.117], [2.291, 8.945, 20.003], [7.429, 7.199, 23.367], [0.95, 3.687, 19.659], [4.903, 7.212, 18.166], [8.576, 1.95, 23.795], [4.823, 3.806, 18.119], [8.903, 3.701, 21.982], [10.391, 1.943, 20.234], [10.187, 0.315, 18.158], [3.326, 5.446, 23.792], [0.929, 3.697, 21.789], [0.89, 8.949, 23.748], [3.676, 8.941, 18.587], [8.787, 1.88, 17.826], [8.578, 8.948, 23.795], [6.335, 3.704, 19.596], [6.177, 3.702, 21.782], [9.018, 9.04, 18.402], [3.82, 1.729, 18.237], [1.124, 7.224, 19.735], [7.429, 3.7, 23.369], [3.332, 8.953, 23.791], [6.136, 8.951, 23.736], [4.768, 8.952, 22.262], [10.092, 3.431, 18.173], [10.02, 8.95, 22.273], [3.331, 1.95, 23.791], [10.277, 7.349, 18.26], [3.648, 3.7, 21.974], [7.432, 5.445, 19.783], [2.174, 5.584, 15.441], [5.014, 8.926, 20.132], [3.652, 7.2, 21.982], [4.012, 2.176, 16.278], [4.768, 1.952, 22.262], [7.432, 0.198, 23.368], [0.887, 1.951, 23.75], [10.02, 1.951, 22.274], [2.182, 3.698, 23.372], [6.455, 0.187, 19.606], [7.554, 8.947, 19.892], [8.901, 7.203, 21.977], [6.131, 5.45, 23.739], [2.182, 7.2, 23.373], [6.178, 7.198, 21.78], [0.93, 7.202, 21.788], [7.614, 7.388, 17.868], [3.651, 0.202, 21.975], [2.292, 2.14, 19.49], [7.651, 0.026, 17.85], [2.186, 0.199, 23.374], [2.003, 8.52, 14.832], [6.414, 7.21, 19.615], [1.298, 1.547, 13.573], [10.276, 5.444, 20.086], [5.028, 1.917, 20.01], [0.884, 5.454, 23.74], [2.309, 5.508, 19.95], [8.574, 5.452, 23.792], [4.765, 5.449, 22.264], [3.68, 5.552, 18.529], [6.136, 1.952, 23.735], [5.015, 0.053, 18.147], [7.548, 1.949, 19.56], [2.908, 2.184, 14.543], [10.283, 9.046, 20.115], [8.904, 0.2, 21.982], [0.93, 0.199, 21.793], [6.179, 0.199, 21.782], [1.078, 0.306, 19.642], [10.016, 5.453, 22.268], [7.788, 7.182, 14.011], [8.674, 4.594, 13.861], [4.396, 1.068, 13.801], [0.712, 7.544, 16.233], [8.406, 2.217, 15.856], [1.048, 0.654, 11.605], [3.507, 3.942, 13.888], [9.902, 2.928, 14.145], [6.257, 3.291, 16.025], [5.888, 10.38, 11.989], [7.327, 8.336, 15.773], [2.509, 0.079, 18.062], [7.422, 3.71, 17.784], [0.675, 4.548, 10.942], [7.882, 8.945, 12.252], [8.963, 5.432, 18.198], [2.154, 2.237, 10.283], [9.342, 8.74, 16.273], [9.705, 2.902, 11.724]]}, "structure_after_r2SCAN": {"cell_angstrom": [10.5, 10.5, 29.0], "elements": "O O O O Si O Si O O O O O Si O O Si Si Si O Si Si O O O Si O Si O O Si O O O Si O O O O O Si Si O O Si O O O O O Si Si O O O O O O Si Si O Si O O O Si Si O O Si O O Si O O Hf Hf O O O O O O O O O Hf Hf O Hf O Hf Hf Hf Hf O O Hf O Hf O O O O O O O O Hf Hf O Hf Hf Hf O O O Hf O O O O O O Hf O Hf O O O O O O Hf Hf O O O Hf O O O O Hf Hf O O O Tb O Ca O Tb Tb O Tb O O Tb Ca Tb O O O", "tags": "1011000011011110101110010000111011011111000100010111010000001110010100101121121211222112121112222122121112122222112222212112111112122121111222121111111111111111111", "positions_angstrom": [[3.722, 8.373, 9.984], [8.443, 6.073, 7.746], [6.542, 5.591, 12.354], [6.97, 7.483, 10.496], [9.724, 2.888, 8.227], [2.887, 0.908, 7.932], [4.263, 3.494, 6.899], [10.034, 6.24, 5.736], [0.994, 9.068, 9.958], [6.42, 10.213, 14.593], [4.219, 4.968, 6.233], [9.791, 6.275, 10.335], [3.365, 1.878, 9.245], [4.927, 5.824, 10.295], [1.127, 5.068, 12.994], [7.697, 0.242, 5.757], [5.27, 10.397, 13.509], [8.454, 5.959, 6.113], [7.184, 1.932, 10.856], [2.531, 5.442, 13.718], [7.514, 5.942, 13.631], [3.634, 6.554, 8.094], [2.22, 6.694, 5.93], [9.288, 0.384, 11.558], [1.938, 1.7, 6.845], [7.77, 4.581, 5.522], [6.352, 8.117, 6.016], [4.83, 7.526, 5.872], [7.48, 4.985, 9.897], [6.088, 0.752, 10.592], [10.47, 5.887, 16.167], [3.028, 2.708, 6.143], [8.932, 8.874, 9.02], [8.853, 5.57, 9.24], [8.655, 2.882, 7.04], [9.307, 1.863, 9.378], [2.354, 7.844, 17.732], [2.176, 8.923, 12.088], [4.488, 8.962, 13.452], [8.827, 1.801, 10.941], [7.491, 9.409, 8.4], [9.236, 10.458, 5.313], [0.541, 7.594, 7.831], [2.229, 8.236, 10.634], [6.641, 9.567, 5.284], [3.904, 3.24, 8.492], [10.012, 4.357, 8.862], [6.76, 10.083, 9.675], [6.643, 8.289, 7.599], [3.812, 6.75, 9.659], [6.51, 6.01, 10.788], [3.187, 6.794, 13.114], [7.672, 0.173, 7.391], [2.114, 4.782, 17.616], [0.144, 10.117, 7.598], [0.609, 8.67, 5.43], [5.844, 3.1, 6.728], [0.024, 8.908, 8.679], [0.727, 7.261, 6.23], [7.322, 1.73, 5.205], [1.267, 4.909, 16.234], [6.65, 5.882, 15.05], [2.258, 6.57, 10.393], [1.306, 0.767, 5.673], [0.179, 10.134, 5.968], [3.003, 8.377, 13.452], [0.671, 2.4, 7.646], [1.209, 3.48, 15.488], [3.73, 6.478, 6.497], [7.495, 7.1, 5.47], [4.676, 1.211, 9.978], [7.357, 3.101, 6.111], [4.915, 6.031, 19.885], [2.247, 9.518, 19.748], [7.362, 7.772, 23.14], [0.957, 4.239, 19.457], [4.873, 7.778, 17.918], [8.51, 2.522, 23.568], [4.846, 4.388, 17.865], [8.836, 4.274, 21.755], [10.277, 2.488, 19.945], [10.194, 0.817, 17.884], [3.26, 6.019, 23.565], [0.862, 4.27, 21.562], [0.823, 9.522, 23.52], [3.646, 9.512, 18.342], [8.814, 2.426, 17.827], [8.511, 9.52, 23.568], [6.294, 4.284, 19.414], [6.111, 4.274, 21.555], [8.949, 9.576, 18.142], [3.789, 2.302, 18.046], [1.091, 7.785, 19.516], [7.362, 4.272, 23.141], [3.266, 9.526, 23.564], [6.07, 9.524, 23.509], [4.702, 9.524, 22.034], [10.153, 4.01, 17.926], [9.954, 9.523, 22.046], [3.265, 2.523, 23.564], [10.243, 7.886, 18.051], [3.582, 4.272, 21.747], [7.395, 6.014, 19.605], [2.313, 5.842, 15.305], [4.958, 9.484, 19.902], [3.586, 7.773, 21.755], [4.108, 2.655, 16.066], [4.701, 2.524, 22.034], [7.365, 0.771, 23.141], [0.821, 2.524, 23.522], [9.953, 2.524, 22.047], [2.115, 4.271, 23.144], [6.415, 0.746, 19.42], [7.503, 9.48, 19.665], [8.834, 7.776, 21.749], [6.065, 6.023, 23.512], [2.115, 7.772, 23.145], [6.112, 7.771, 21.553], [0.864, 7.775, 21.561], [7.58, 7.884, 17.675], [3.585, 0.775, 21.748], [2.247, 2.651, 19.332], [7.656, 0.653, 17.763], [2.12, 0.772, 23.146], [2.119, 8.831, 14.667], [6.363, 7.769, 19.398], [1.251, 1.797, 13.558], [10.248, 5.992, 19.866], [4.97, 2.516, 19.792], [0.818, 6.027, 23.513], [2.282, 6.078, 19.727], [8.508, 6.025, 23.564], [4.699, 6.022, 22.036], [3.656, 6.116, 18.297], [6.069, 2.525, 23.508], [4.98, 0.639, 17.967], [7.496, 2.536, 19.467], [2.925, 2.427, 14.425], [10.219, 9.607, 19.874], [8.838, 0.772, 21.755], [0.864, 0.772, 21.565], [6.113, 0.772, 21.555], [1.038, 0.84, 19.4], [9.949, 6.026, 22.04], [7.996, 7.51, 13.56], [8.651, 4.824, 13.721], [4.212, 1.104, 13.644], [0.67, 7.999, 16.028], [8.397, 2.712, 15.811], [1.096, 0.727, 11.69], [3.488, 4.138, 13.61], [9.902, 3.146, 14.154], [6.351, 3.856, 15.884], [5.975, 10.475, 12.014], [7.28, 8.426, 15.474], [2.483, 0.657, 17.809], [7.451, 4.25, 17.661], [0.635, 4.626, 10.966], [7.996, 8.918, 11.711], [8.953, 5.976, 18.024], [2.192, 2.202, 10.292], [9.252, 9.124, 16.026], [9.692, 2.977, 11.699]]}, "notes_on_the_results": {"known_limit": "Where our DFT code holds a lanthanide's 4f shell in the core, it uses pslibrary's PAW files with an added f projector. That projector was set by agreement with VASP, so a repeat in VASP isn't wholly independent. "}, "run_times": ["melt and quench of 2 cells with the learned potential PET-MAD, 64 runs (163 atoms): 2,043 to 5,479 s each on 4 vCPUs (AMD EPYC, Intel Xeon).", "r²SCAN relaxation in our DFT code, 127 runs (163 atoms): 131 to 1,026 s each on 16 vCPUs (AMD EPYC, Intel Xeon).", "HSE06 single point in our DFT code, 4 runs (163 atoms): 568 to 912 s each on 16 vCPUs (AMD EPYC, Intel Xeon)."]}